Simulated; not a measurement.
{"formula": "HgGeS", "space_group": "P3m1", "property": "spin–orbit splittings at the band edges", "method": {"name": "r²SCAN with spin–orbit coupling", "program": "dft", "known_error": "In our tests on 11 semiconductors with no atom heavier than tellurium, r²SCAN's split-off energies were typically 5% under the measured ones (in Carrier and Wei, arXiv:cond-mat/0403409), while its gaps are usually too narrow, and its spin splittings have had only one test against measurement (Sakano et al., arXiv:1205.3005)."}, "notes": ["The bands, and so the gap, were made self-consistent with spin–orbit coupling, with no atom moved.", "Coordinates of k are in the reciprocal axes of the conventional cell.", "The remaining notes are on the crystal's structure and ground state.", "Without spin–orbit coupling, a narrow gap in r²SCAN+rVV10 of a compound of Sb, Te, Hg or Tl can be too wide as well as too narrow."], "values": {"r²SCAN_gap_without_the_coupling_eV": 0.84, "r²SCAN_gap_with_the_coupling_eV": 0.75, "valence_top_at": "near k = (0.05, 0.05, 0)", "conduction_bottom_at": "M", "valence_spin_splitting_meV": 9, "conduction_spin_splitting_meV": 1, "conduction_spin_splitting_coefficient_α_eV_Å": 0.28}, "structure": {"cell": {"a": 3.438, "c": 7.331}, "sites": [["Hg", "1a", 0, 0, 0], ["Ge", "1b", "1/3", "2/3", 0.3986], ["S", "1c", "2/3", "1/3", 0.5833]], "relaxed_in": "r²SCAN+rVV10", "starting_structure": "a calculated one from the Alexandria database"}, "ground_state": {"method": "r²SCAN+rVV10", "program": "dft", "energy_above_hull_meV_per_atom": 83, "magnetic_order": "none"}, "notes_on_the_results": {"notes": ["Without the coupling, neither edge is a threefold level that lies clear of the other bands, so no split-off energy is given.", "Spins at the valence edge: the band's two branches lie 8.6 meV apart. The edge lies 0.171 Å⁻¹ from Γ, where time reversal makes them meet, and 16 meV higher than the band there. That is more than the splitting, so the edge has been moved by something else, and no Rashba coefficient describes it. Close to Γ the band's branches part by 2αk, with α of 0.06 eV Å across [0 0 1] and next to nothing along it, which doesn't count as the edge's.", "Spins at the conduction edge: the band's two branches lie 1.4 meV apart. Near M they part by 2αk, with a linear coefficient α of 0.28 eV Å roughly along [2 1 0] and next to nothing across it. The spins keep mostly to one axis, along [0 1 0]. Their component along it makes up 100% of their squared length, with each direction of k weighted by its splitting squared. The points that are equivalent to it, or nearly, have other axes, and over them all the share is 50%."]}, "run_times": {"this_property": ["r²SCAN single point, 2 runs (3 atoms): 3 s (196 k-points) and 4 s (605 k-points) on 4 vCPUs (AMD EPYC).", "r²SCAN single point with band energies, 3 runs (3 atoms, 405 k-points): from 4 s (bands at 21 k-points) to 9 s (bands at 214 k-points) on 4 vCPUs (AMD EPYC), summing to 18 s.", "r²SCAN+SOC single point with band energies (3 atoms, 243 k-points, with a search for the band edges): 38 s on 4 vCPUs (AMD EPYC).", "Together these used 4.2 vCPU-minutes."]}}